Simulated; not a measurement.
{"step": "CH2NH* → CH2N* + H*", "face": "NiSi(010)", "about": "Part of a network of reactions for the thermal atomic layer deposition of NiSi on itself. The slab was cut from the crystal at rev-vdW-DF2's lattice (a = 5.156, b = 3.364, c = 5.600 Å), and is 6.7 Å thick, with its lowest 40% of atoms held and Ni and Si outermost. In rev-vdW-DF2 its surface energy is 16% above that of the lowest face that was tried, (111), at chemical potentials midway between those of the film's equilibria with its two neighbouring solids. In rev-vdW-DF2's tests of this slab with Cl, CO and an adatom, a finer k-mesh than the energies' moved an energy of adsorption by up to 0.01 eV (0.9%), a wider cell (where the site was the same) by 0.05 eV (3.9%), and more held layers by 0.03 eV (2.3%), where the percentages are of those energies' mean size. Large adsorbates in the wide cell also shift the top atoms sideways, by up to 0.5 Å, which those tests don't cover. ", "method": "Plane-wave PAW DFT in our DFT code. rev-vdW-DF2 made the structures and vibrations, from starts that learned potentials proposed, and r²SCAN+rVV10, optB88-vdW and RPBE are single points on those structures. optB88-vdW is close kin to rev-vdW-DF2, so their agreement shows little, and RPBE has no dispersion, so it binds large fragments too weakly. A star marks what is adsorbed. Each fragment is alone in its cell on a clean face, where a film that grows is crowded and rough. Energies are electronic, with no zero-point energy unless they say so. The slab is Ni40Si40, with its lowest 32 atoms held, in a cell of 1.16 nm² by 22.5 Å, with a dipole correction. Its k-mesh is 2×2 shifted for structures and 3×3 shifted for energies, which are extrapolated from a Gaussian smearing of 0.2 eV. Each energy had a search for lower electronic states. rev-vdW-DF2's also tested for a magnet, and the other methods have spin only where it found one. Wavenumbers are with the slab held still, so by the reduced mass the stretch of a bond to one of its atoms is too low, by up to about half where that atom is much the lighter. Reactants and products are each at their lowest found, and apart, from runs that aren't among those timed here. Free molecules and solids were relaxed in rev-vdW-DF2 too, in cells and meshes of their own, and each method has one cutoff for them and the slab. Atoms count as bonded within 1.22 times the sum of their covalent radii plus 0.1 Å, and hollows of different stacking aren't told apart.", "search": "The learned potential PET-MAD began 18 scans and 40 guesses with the bonds half made, and refined the lowest, which it also tried at 24 other places. Another learned potential climbed from 32 copies of the lowest tops. DFT tried 3 of the lowest paths, and a lower one may exist. Moves between sites and conformers are taken to be faster than the step. One calculator jumped between all these structures, which is the likely cause of any warning on its trajectory's energy.", "known_errors": ["Against 15 barriers of small molecules on Ru, Rh, Ir and NiAl, derived from measurements (three are those of functionals that match molecular beams, one of them RPBE), the mean absolute error was 0.41 eV (46% of the mean size) in rev-vdW-DF2, 0.50 (55%) in r²SCAN+rVV10, 0.35 (39%) in optB88-vdW and 0.16 (18%) in RPBE. On average rev-vdW-DF2 put the 7 from the gas 0.56 eV (77%) too low, the 5 splittings on the surface 0.29 eV (31%) too low and the 3 recombinations 0.28 eV (22%) too high. In rev-vdW-DF2, 29 differences between them of over 0.2 eV (0.87 on average) were 58% off, and 86% had the right sign. So rev-vdW-DF2 missed our pass mark (0.2 eV and 25%, with differences under 50% off and 85% right in sign). RPBE met it. Trends between faces are barely tested. No measured case had a halogen, a precursor or a large ligand, or was on Mo or a silicide.", "A random 162 steps were searched again on PET-MAD alone, about three times as hard and from another seed. In rev-vdW-DF2 its top was over 0.1 eV lower (about 14% of a typical barrier) in 24, and that much higher in 11. Only 10 of the lower ones were converged saddles that lead to the products, and those were at most 0.5 eV lower.", "As a test of the program alone, VASP made r²SCAN+rVV10 single points on the same structures for 1099 steps of smaller fragments without spin. Its barriers differed from our DFT code's by a mean 0.004 eV (0.6% of their mean size), and by at most 0.03."], "outcome": "The top is a saddle that was converged on DFT's forces, with a negative curvature along its mode. DFT relaxations from its two sides gave the structures before and after it. Those could stop at 0.05 eV/Å, so either may be a shelf and no true minimum.", "top_above_the_reactants_eV": {"rev-vdW-DF2": 1.7, "r²SCAN+rVV10": 1.88, "optB88-vdW": 1.71, "RPBE": 1.75, "range": "0.18 eV, 10% of their mean size (0.18 eV without RPBE)"}, "top_above_the_free_molecule_eV": {"rev-vdW-DF2": -0.78, "r²SCAN+rVV10": -0.99, "optB88-vdW": -0.73, "RPBE": 0.04, "range": "1.03 eV, 162% of their mean size (0.26 eV without RPBE)", "signs": "differ, but only by RPBE's"}, "reaction_energy_eV": {"rev-vdW-DF2": 0.51, "r²SCAN+rVV10": 0.52, "optB88-vdW": 0.46, "RPBE": 0.57, "range": "0.11 eV, 21% of their mean size (0.06 eV without RPBE)", "signs": "agree"}, "rates": {"about": "By transition-state theory, at kT/h over the highest in free energy of the top and the two sides, with no tunnelling, diffusion or count of equivalent paths. Where two fragments meet, a constant is per site, and is to be multiplied by both coverages. The adsorbate's atoms vibrate harmonically on a rigid slab, with imaginary modes and those under 50 cm⁻¹ raised to that, which understates the entropy of what is loosely bound.", "°C": [200, 300, 400], "forward": {"rev-vdW-DF2_zero_point_change_to_the_top_eV": -0.22, "rev-vdW-DF2_prefactor_over_the_top_at_300_°C_per_s": "8.7e+12", "log10_rate_constant_per_s": {"rev-vdW-DF2": [-2.9, -0.1, 1.9], "r²SCAN+rVV10": [-4.8, -1.7, 0.6], "optB88-vdW": [-3.0, -0.1, 1.9], "RPBE": [-3.4, -0.5, 1.6], "range": [1.9, 1.6, 1.3], "range_without_RPBE": [1.9, 1.6, 1.3]}}, "backward": {"rev-vdW-DF2_zero_point_change_to_the_top_eV": -0.09, "rev-vdW-DF2_prefactor_over_the_top_at_300_°C_per_s": "8.1e+12", "log10_rate_constant_per_s": {"rev-vdW-DF2": [1.1, 3.2, 4.7], "r²SCAN+rVV10": [-0.7, 1.7, 3.4], "optB88-vdW": [0.5, 2.7, 4.3], "RPBE": [1.2, 3.3, 4.8], "range": [1.9, 1.6, 1.4], "range_without_RPBE": [1.8, 1.5, 1.3]}}, "from_the_gas": {"about": "Of an ideal gas that is trapped at every collision, and then either leaves or takes this step, on 15 sites a nm².", "collisions_per_site_and_s_at_10_Pa": [15000.0, 14000.0, 13000.0], "log10_chance_per_collision": {"rev-vdW-DF2": [0.0, 0.0, 0.0], "r²SCAN+rVV10": [0.0, 0.0, 0.0], "optB88-vdW": [0.0, 0.0, 0.0], "RPBE": [-4.1, -4.2, -4.2], "range": [4.1, 4.2, 4.2], "range_without_RPBE": [0.0, 0.0, 0.0]}}}, "in_rev-vdW-DF2": {"apart": {"CH2NH*": "C to 1 Si; N to 1 Ni and 1 Si", "CH2N*": "C to 1 Si; N to 1 Ni and 1 Si", "H*": "H to 1 Si"}, "along_the_path": {"before": {"eV_against_the_top_on_the_structures_mesh": -1.37, "parting_N4–H5_Å": 1.03, "bonded": "C to 1 Si; N to 1 Ni and 1 Si"}, "top": {"eV_against_the_top_on_the_structures_mesh": 0.0, "parting_N4–H5_Å": 1.49, "bonded": "C to 1 Si; N to 1 Ni and 1 Si; H to 1 Si"}, "after": {"eV_against_the_top_on_the_structures_mesh": -1.14, "parting_N4–H5_Å": 3.21, "bonded": "C to 1 Si; N to 1 Ni and 2 Si; H to 1 Si"}}, "at_the_top": {"bonds_to_the_slab_Å": {"C1–Si(s)": [1.97], "N4–Si(s)": [1.82], "N4–Ni(s)": [2.1], "H5–Si(s)": [1.8]}, "own_bonds_Å": {"C1–H2": 1.1, "C1–H3": 1.1, "C1–N4": 1.47}, "bader_charge_e": -1.5, "bader_charges_e": {"C1": -0.27, "H2": 0.04, "H3": 0.03, "N4": -1.31, "H5": 0.0}, "work_function_eV": {"clean": 5.01, "with_it": 4.75}, "d_band_centre_of_the_bonded_atoms_when_clean_eV": -1.77, "largest_move_of_a_slab_atom_Å": 0.22, "wavenumbers_cm-1": "1509i 206 306 336 482 495 737 790 911 1076 1098 1137 1411 2931 3009", "structure_Å": "C1 0.00 0.00 1.71; H2 0.74 -0.08 2.52; H3 -1.02 -0.19 2.08; N4 0.17 1.24 0.93; H5 0.39 2.68 1.23; Si(s) 0.65 -1.03 0.16; Si(s) -1.26 1.69 -0.10; Ni(s) 1.97 0.89 -0.10; Si(s) 0.68 4.12 0.18"}}, "notes": ["No barrier was sought between the gas and its adsorbed state."], "run_times": ["a search for a fragment's poses with the learned potential PET-MAD (85 atoms): 200 s on 16 vCPUs (AMD EPYC).", "a search for a step's saddles with the learned potential PET-MAD (85 atoms): 383 s on 16 vCPUs (AMD EPYC).", "rev-vdW-DF2 search for a saddle and its ends in our DFT code, with the learned potential PET-MAD choosing the steps (85 atoms): 866 s on 16 vCPUs (AMD EPYC).", "rev-vdW-DF2 relaxation of a slab in our DFT code (80 atoms): 40 s on 16 vCPUs (Intel Xeon).", "rev-vdW-DF2 single point on a slab in our DFT code, with a search for lower electronic states, 3 runs (80 to 85 atoms): 25 to 288 s each on 16 vCPUs (AMD EPYC, Intel Xeon).", "r²SCAN+rVV10 single point on a slab in our DFT code, with a search for lower electronic states, 2 runs (80 to 85 atoms): 243 to 306 s each on 16 vCPUs (Intel Xeon).", "optB88-vdW single point on a slab in our DFT code, with a search for lower electronic states, 2 runs (80 to 85 atoms): 48 to 73 s each on 16 vCPUs (AMD EPYC, Intel Xeon).", "RPBE single point on a slab in our DFT code, with a search for lower electronic states, 2 runs (80 to 85 atoms): 28 to 82 s each on 16 vCPUs (AMD EPYC, Intel Xeon).", "searches for saddles and their ends with a learned potential, and not DFT (85 atoms): 23 s on one shared H100.", "rev-vdW-DF2 force constants of an adsorbate by finite differences in our DFT code (85 atoms): 582 s on 16 vCPUs (AMD EPYC)."]}